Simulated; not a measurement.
{"formula": "ScMg3Ag2", "space_group": "P6_3/mmc", "property": "optical response and colour of a metal", "method": {"name": "r²SCAN", "program": "dft", "known_error": "In our tests on 21 metals, its reflectance near 633 nm missed the measured one by 4 percentage points in the median, but by 19 to 28 in copper, TiN and AuAl₂, and in an earlier test by 38 in VN."}, "notes": ["The spectrum is that of independent particles, without local fields or spin–orbit coupling. The free electrons' damping isn't calculated, but taken as 0.1 eV. The transitions between bands are smeared by 0.1 eV, and their lifetimes, which would smooth peaks and dips, are left out.", "A reflectance is a flat surface's at normal incidence, and the colour is that of its mirror reflection in daylight. They and ε are means over polarisations. The film is free-standing and has that mean ε, and the sunlight is AM1.5G. The sphere is far smaller than the wavelength, and a value for a range is a mean over photon energy. The dip is the lowest clear local minimum from 390 to 750 nm, and its place is only rough.", "r²SCAN puts the filled d bands of Ag too high, so any transitions from them begin too low, in a true metal by some tenths of an eV.", "The lowest plasmon is taken as the first energy at which ε₁ rises through zero with an ε₂ under 2, or under 5 if that zero is sharp. The strongest peak of energy loss can lie far higher. Over 8 eV ε₁ often grazes zero, so the plasmon can be many eV wide, and another zero could have counted. Its energy hasn't been tested against measurement."], "values": {"unscreened_plasma_energy_of_free_electrons_eV": 4.4, "least_unscreened_plasma_energy_over_polarisations_eV": 4.29, "polarisation_of_plasmon_and_onset": "none, as they are those of the mean ε", "lowest_plasmon_eV": 10.21, "interband_onset_eV": null, "reflectance_percent": {"450 nm": 63, "550 nm": 51, "633 nm": 52, "650 nm": 53}, "permittivity_at_633_nm": {"ε1": -4.0, "ε2": 12}, "dip_in_reflectance": {"wavelength_nm": 590, "reflectance_percent": 48}, "interband_ε2": {"0.5 eV": 88, "0.75 eV": 40, "1 eV": 46, "1.25 eV": 21, "1.5 eV": 13, "2 eV": 11, "3 eV": 9.8, "5 eV": 3.4}, "plasmonic_quality_−ε1/ε2_at_633_nm": 0.35, "colour_CIELAB": {"L*": 77, "a*": 0, "b*": -10, "C*": 10}, "sunlight_absorbed_by_an_opaque_piece_percent": 33, "daylight_through_a_10_nm_film_percent": 30, "width_of_hyperbolic_range_eV": 0.0, "absorption_of_a_small_sphere_in_water_um2_per_um3": {"400 to 700 nm": 19, "700 to 1350 nm": 5.9}, "mean_interband_ε2_from_800_to_2500_nm": 36}, "structure": {"cell": {"a": 4.723, "c": 12.467}, "sites": [["Sc", "2b", 0, 0, 0.25], ["Mg", "2a", 0, 0, 0], ["Mg", "4f", "1/3", "2/3", 0.1027], ["Ag", "4f", "1/3", "2/3", 0.6339]], "relaxed_in": "r²SCAN", "starting_structure": "a calculated one from the Alexandria database"}, "ground_state": {"method": "r²SCAN", "program": "dft", "energy_above_hull_meV_per_atom": 34, "magnetic_order": "none"}, "notes_on_the_results": {"notes": ["The free electrons' plasma energy is 4.40 eV (4.5 across c and 4.3 along c). The mean ε₁ first rises through zero at 2.14 eV, but with an ε₂ of 13 that is too damped to count as a plasmon. The lowest zero that is sharp, or has little loss, is the plasmon at 10.21 eV.", "Up to 8 eV, the mean ε₂ of the transitions between bands has local peaks of 19 at 2.5 eV and 9.8 at 3.7 eV. It is already over 1 at 0.3 eV, the lowest energy that is looked at, so no onset is given. A clear window, in which it stays under 1 just above the plasmon, is looked for only where the plasmon lies under 5 eV.", "At 633 nm, by axis, ε is −1.1 + 11i across c and −9.8 + 13i along c. Depending on the polarisation, it reflects 46% across c and 65% along c, a contrast of 20 points by the unrounded values.", "Between 0.5 and 5 eV, a small sphere of it in water absorbs with its most prominent peak at 1.76 eV, where its cross-section for each volume is 17 μm² per μm³ and ε is −3.9 + 9.0i for the polarisation that absorbs most. By 5 eV that cross-section has risen further, to 153. The sphere's plasmon needs ε₁ near −3.5 and a small ε₂.", "From 2.01 eV to 2.45 eV, ε₁ is negative for one polarisation and positive for another, and that is the widest of several such stretches. But to count as hyperbolic it has to be larger in size than ε₂ in both, and no such range is 0.05 eV wide. Within that stretch it comes nearest at 2.20 eV, where ε is 4.6 + 14i across c and −7.5 + 14i along c."]}, "run_times": {"this_property": ["r²SCAN single point with independent-particle optics (12 atoms, 324 k-points, 162 bands, k·p interpolation between the k-points): 3.0 min on 4 vCPUs (Intel Xeon)."]}}